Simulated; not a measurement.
{"formula": "BaCaMgGa", "space_group": "F-43m", "property": "orbital make-up of the electronic states", "method": {"name": "r²SCAN, with Löwdin's projections of the states", "program": "our DFT code", "known_error": "In our tests on 61 crystals, our DFT code and VASP agreed within 0.05 eV on a centre and 1 point on a share nine times in ten, but another choice of orbitals often changes a share by 10 to 60% of itself, and typically moves a centre by 0.1 eV, or by 0.3 for an early metal's d and 0.7 for a metal's p."}, "notes": ["Our DFT code projects the states on free atoms' orbitals, made orthogonal by Löwdin's method, and our own script averages over energy, so counts and shares are approximate.", "A shell's centre is the mean energy of the middle 80% of its filled states, over all its element's atoms, and its marks are the means around their 10% and 90% points. Its count includes its share of the bonds, so a formally empty shell has one too.", "Energies are from the Fermi level, and states are counted down to −17 eV. A shell may have gaps between its marks, so its centre is a mean and needn't be a level. Weight in a distant band can pull a mark far out, and the centre too.", "Densities of states are of both spins, and are converged to about 5%, except beside narrow peaks and in dips. Those at the Fermi level are averaged over about 0.1 eV, so beside a steep edge they take in its tail.", "The rest of the states lies in shells that aren't named, such as most elements' outer s, or in no orbital, as between the atoms. Most metals' empty p shells aren't projected on, so their neighbours' counts and shares take in part of that weight.", "The empty d shells of Ba and Ca are projected on for the shares, and not for the counts.", "The d shells of Ba and Ca are wide enough to take in part of the neighbours' states, so their weight at the Fermi level can be too high.", "These states are calculated without spin–orbit coupling, which would split Ba 5p."], "values": {"filled_shells": {"Ba 5p": {"electrons_per_atom": 6.0, "centre_eV": -13.63, "lower_mark_eV": -13.7, "upper_mark_eV": -13.6}, "Ga 4s": {"electrons_per_atom": 1.7, "centre_eV": -5.49, "lower_mark_eV": -5.9, "upper_mark_eV": -3.9}, "Ga 4p": {"electrons_per_atom": 3.4, "centre_eV": -0.97, "lower_mark_eV": -2.9, "upper_mark_eV": -0.2}}, "states_at_the_fermi_level_per_eV_per_atom": 0.78, "mean_states_per_eV_per_atom_in_ranges_from_the_fermi_level": {"−1.5 to 0 eV": 0.73, "−0.3 to 0 eV": 0.71, "0 to 0.3 eV": 0.58, "0 to 1.5 eV": 0.57}, "shares_at_the_fermi_level_percent": {"Ga 4p": 40, "Ba 5d": 24, "Ca 3d": 18, "Ga 4s": 1, "the rest": 16}, "states_at_the_fermi_level_per_eV_per_atom_of_its_element": {"Ba 5d": 0.75, "Ca 3d": 0.57, "Ga 4s": 0.035, "Ga 4p": 1.26}}, "structure": {"cell": {"a": 8.009}, "sites": [["Ba", "4a", 0, 0, 0], ["Ca", "4b", 0.5, 0.5, 0.5], ["Mg", "4c", 0.25, 0.25, 0.25], ["Ga", "4d", 0.75, 0.75, 0.75]], "relaxed_in": "r²SCAN", "starting_structure": "a calculated one from the Alexandria database"}, "ground_state": {"method": "r²SCAN", "program": "our DFT code", "energy_above_hull_meV_per_atom": 116, "magnetic_order": "none"}, "notes_on_the_results": {"notes": ["Within 1.5 eV of the Fermi level the density of states, per eV and atom and averaged over about 0.1 eV, is highest (1.09) at −0.55 eV. It stays above half of that from −1.13 to +0.18 eV. Within 1.5 eV of the Fermi level it is lowest (0.28) at +0.45 eV."]}, "run_times": {"this_property": ["Our DFT code, r²SCAN single point with density of states, 2 runs (4 atoms, 8×8×8 k-mesh, 14×14×14 k-mesh for the density of states): 19 s each on 4 vCPUs (AMD EPYC).", "Of these, the runs added for the analysis of the shells (methods run: r²SCAN) used 76 vCPU-seconds.", "Of these, the runs added for the analysis of the Fermi level (methods run: r²SCAN) used 76 vCPU-seconds.", "A calculation may also rest on runs that weren't added for it."]}}